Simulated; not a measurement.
{"formula": "Rb2CaPbSb2", "space_group": "Ibam", "property": "relaxed structure and formation energy", "method": {"name": "r²SCAN+rVV10", "program": "our DFT code"}, "notes": ["A learned potential took the relaxation's first steps, and DFT finished it. No distortion of lower symmetry was looked for, except any that an order of spins or orbitals brings, so the crystal may be unstable against one.", "The values with spin–orbit coupling rest on a further run, with no atom moved. All the others leave it out. In our tests on six compounds, our DFT code and VASP differed by 0.01 eV per atom on average in the coupling's effect on the formation energy.", "The hull is built from a list of measured and predicted phases of these elements, in the same method. Most of those were relaxed by a learned potential and then loosely by DFT, which in a few left the potential's cell as it was.", "Without spin–orbit coupling, which lowers free atoms of Tl, Pb, Bi and Po, the cohesive energy is too high.", "The formation energy is relative to bcc Rb, fcc Ca, fcc Pb and rhombohedral Sb.", "Our list of phases has no other structure of this formula, so none was compared.", "Without spin–orbit coupling, the gap in r²SCAN+rVV10 of a compound of Pb, Bi or Po can be far wider than the real one, as it is in PbTe and Bi₂Te₃."], "caution": "Some of these results are doubtful; see the notes after them.", "values": {"formation_energy_eV_per_atom": -0.676, "energy_above_hull_meV_per_atom": 27, "cohesive_energy_eV_per_atom": 2.77, "band_gap_eV": 0.54, "gap_is_direct": false, "least_direct_gap_eV": 0.63, "density_g_per_cm3": 4.57, "volume_Å3_per_atom": 40.08, "magnetic_order": "none", "formation_energy_with_spin_orbit_eV_per_atom": -0.666, "band_gap_with_spin_orbit_eV": 0.47, "least_direct_gap_with_spin_orbit_eV": 0.54, "dimensions_of_bonding": 3, "is_polar": false, "nearest_neighbours_Å": {"Ca–Sb": 3.15, "Pb–Sb": 3.24, "Rb–Sb": 3.73}, "neighbours": {"Rb": "5 Sb at 3.73 to 4.01 Å, 2 Pb at 3.97 Å, 2 Ca at 4.12 Å and 4 Rb (2 at 4.45 and 2 at 4.53 Å)", "Ca": "4 Sb at 3.15 Å, 2 Pb at 3.71 Å, 2 Ca at 3.79 Å and 4 Rb at 4.12 Å", "Pb": "4 Sb at 3.24 Å, 2 Ca at 3.71 Å, 2 Pb at 3.79 Å and 4 Rb at 3.97 Å", "Sb": "2 Ca at 3.15 Å, 2 Pb at 3.24 Å and 5 Rb at 3.73 to 4.01 Å"}, "lowest_mixture_of_other_formulas": [{"formula": "RbCaSb", "space_group": "P4/nmm", "share_of_atoms": 0.5, "formation_energy_eV_per_atom": -0.991, "structure_is_from": "the Materials Project"}, {"formula": "RbPbSb", "space_group": "Pnma", "share_of_atoms": 0.5, "formation_energy_eV_per_atom": -0.416, "structure_is_from": "OQMD"}], "energy_above_that_mixture_meV_per_atom": 27}, "structure": {"cell": {"a": 7.418, "b": 17.129, "c": 7.57}, "sites": [["Rb", "8j", 0.2281, 0.3219, 0], ["Ca", "4a", 0, 0, 0.25], ["Pb", "4b", 0.5, 0, 0.25], ["Sb", "8j", 0.2405, 0.1041, 0]], "relaxed_in": "r²SCAN+rVV10", "before_relaxation": {"source": "a calculated one from the Alexandria database", "space_group": "Ibam", "cell": {"a": 7.509, "b": 17.449, "c": 7.639}, "sites": [["Rb", "8j", 0.2286, 0.3213, 0], ["Ca", "4a", 0, 0, 0.25], ["Pb", "4b", 0.5, 0, 0.25], ["Sb", "8j", 0.2403, 0.1032, 0]]}}, "notes_on_the_results": {"notes": ["With a gap as narrow as this crystal's, r²SCAN+rVV10 can put the wrong valley lowest, as it does in Ge.", "No moments survive from a start with parallel spins.", "The band gap is indirect, from a point near k = (0.54, 0, 0) to Γ. The least direct gap lies at a point near k = (0.54, 0, 0). Here k is in the reciprocal axes of the conventional cell.", "Spin–orbit coupling changes the gap by at most a third, and on average narrows the direct gaps by under a third of the least one, so the bands are taken not to be inverted by it."], "on_the_method": {"known_error": "On compounds with a large volume per atom in our tests, it missed measured formation enthalpies by 0.06 eV per atom and volumes by 1.7% on average. Its competing phases and elements may have used any of our builds. Put on one zero, their energies agreed within 0.13 meV per atom in nine of ten, but about one magnetic run in fifty ended in another state."}}, "run_times": {"relaxation_and_ground_state": ["The learned potential PET-MAD, first guess at the structure, which DFT may not use (12 atoms): 13 s on 4 vCPUs (Intel Xeon).", "Our DFT code, r²SCAN+rVV10 single point, 2 runs (12 atoms): 14 s (32 k-points) and 22 s (3×3×3 k-mesh, spin-polarised) on 4 vCPUs (Intel Xeon).", "Our DFT code, r²SCAN+rVV10 relaxation, 2 runs (12 atoms): 7 s (36 k-points, 6 steps) and 7 s (75 k-points, 2 steps) on 16 vCPUs (AMD EPYC).", "Our DFT code, r²SCAN+rVV10 single point with band energies (12 atoms, 48 k-points, bands at 55 k-points): 9 s on 16 vCPUs (AMD EPYC).", "Our DFT code, r²SCAN+rVV10 single point with band energies (12 atoms, 48 k-points, bands at 12 k-points): 23 s on 4 vCPUs (Intel Xeon).", "Our DFT code, r²SCAN+rVV10+SOC single point with band energies, 2 runs (12 atoms, 32 k-points): 16 s (with a search for the band edges over many further k-points) and 19 s (bands at 11 k-points) on 16 vCPUs.", "Together these used 20 vCPU-minutes."]}}